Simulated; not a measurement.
{"formula": "La2AuP2O", "space_group": "C2/m", "property": "orbital make-up of the electronic states", "method": {"name": "r²SCAN, with Löwdin's projections of the states", "program": "our DFT code", "known_error": "In our tests on 61 crystals, our DFT code and VASP agreed within 0.05 eV on a centre and 1 point on a share nine times in ten, but another choice of orbitals often changes a share by 10 to 60% of itself, and typically moves a centre by 0.1 eV, or by 0.3 for an early metal's d and 0.7 for a metal's p."}, "notes": ["Our DFT code projects the states on free atoms' orbitals, made orthogonal by Löwdin's method, and our own script averages over energy, so counts and shares are approximate.", "A shell's centre is the mean energy of the middle 80% of its filled states, over all its element's atoms, and its marks are the means around their 10% and 90% points. Its count includes its share of the bonds, so a formally empty shell has one too.", "What a shell has below the lowest energy that is counted, as in the 2s bands of N, O and F, is left out, so its count can be short.", "Energies are from the Fermi level, and states are counted down to −12 eV. A shell may have gaps between its marks, so its centre is a mean and needn't be a level. Weight in a distant band can pull a mark far out, and the centre too.", "Densities of states are of both spins, and are converged to about 5%, except beside narrow peaks and in dips. Those at the Fermi level are averaged over about 0.1 eV, so beside a steep edge they take in its tail.", "The rest of the states lies in shells that aren't named, such as most elements' outer s, or in no orbital, as between the atoms. Most metals' empty p shells aren't projected on, so their neighbours' counts and shares take in part of that weight.", "The d shell of La is wide enough to take in part of the neighbours' states, so its weight in the filled states and at the Fermi level can be too high.", "The f shell of La is empty in the free atom, so its count is mixed in from other states, and its weight in the filled states and at the Fermi level depends much on the projection.", "These states are calculated without spin–orbit coupling, which would split Au 5d."], "caution": "The crystal's structure or ground state is in some doubt; see the notes after the results.", "values": {"filled_shells": {"La 5d": {"electrons_per_atom": 1.6, "centre_eV": -3.86, "lower_mark_eV": -7.6, "upper_mark_eV": -1.4}, "La 4f": {"electrons_per_atom": 0.2, "centre_eV": -3.0, "lower_mark_eV": -5.3, "upper_mark_eV": -1.0}, "Au 5d": {"electrons_per_atom": 9.5, "centre_eV": -5.53, "lower_mark_eV": -6.7, "upper_mark_eV": -3.6}, "P 3p": {"electrons_per_atom": 3.8, "centre_eV": -3.32, "lower_mark_eV": -6.4, "upper_mark_eV": -1.3}, "O 2p": {"electrons_per_atom": 4.7, "centre_eV": -4.49, "lower_mark_eV": -5.2, "upper_mark_eV": -3.6}}, "states_at_the_fermi_level_per_eV_per_atom": 0.03, "mean_states_per_eV_per_atom_in_ranges_from_the_fermi_level": {"−1.5 to 0 eV": 0.22, "−0.3 to 0 eV": 0.031, "0 to 0.3 eV": 0.095, "0 to 1.5 eV": 0.33}, "shares_at_the_fermi_level_percent": {"La 5d": 47, "P 3p": 25, "La 4f": 8, "Au 5d": 7, "O 2p": 1, "the rest": 12}, "states_at_the_fermi_level_per_eV_per_atom_of_its_element": {"La 5d": 0.042, "La 4f": 0.008, "Au 5d": 0.012, "P 3p": 0.022, "O 2p": 0.002}}, "structure": {"cell": {"a": 15.455, "b": 4.282, "c": 10.1, "beta": 130.49}, "sites": [["La", "4i", 0.1323, 0, 0.4522], ["La", "4i", 0.1739, 0, 0.1147], ["Au", "4i", 0.4131, 0, 0.2024], ["P", "4i", 0.1456, 0, 0.7674], ["P", "4i", 0.4537, 0, 0.8585], ["O", "4i", 0.2767, 0, 0.4243]], "relaxed_in": "r²SCAN", "starting_structure": "a calculated one from the Materials Project"}, "ground_state": {"method": "r²SCAN", "program": "our DFT code", "energy_above_hull_meV_per_atom": 0, "magnetic_order": "none"}, "notes_on_the_results": {"notes": ["Within 1.5 eV of the Fermi level the density of states, per eV and atom and averaged over about 0.1 eV, is highest (0.87) at the upper end of that range. Within 1.5 eV of the Fermi level it is lowest (0.022) at −0.05 eV.", "The remaining notes are on the crystal's structure and ground state.", "The ground state's bands, in r²SCAN, touch or overlap only slightly, and that functional can close a real gap."]}, "run_times": {"this_property": ["Our DFT code, r²SCAN single point with density of states (12 atoms, 9×9×9 k-mesh, 17×17×17 k-mesh for the density of states): 1.8 min on 16 vCPUs (AMD EPYC)."]}}